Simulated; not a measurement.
{"formula": "C16H16ClNO2S", "space_group": "P-1", "property": "effective masses", "method": {"name": "r²SCAN+rVV10 without spin–orbit coupling or phonons, as the bare bands' conductivity masses, averaged over each edge's carriers at 300 K", "program": "The DFT code and BoltzTraP2 26.3.1"}, "notes": ["A carrier's mass is the harmonic mean over directions.", "The distance to the next band is the least at one k-point, among the states within 0.1 eV of the edge.", "A density-of-states mass gives the effective density of states at 300 K, and can lie under the conductivity mass where a band isn't parabolic.", "Values are capped at 50 mₑ. A heavier mass is only rough, and the interpolation's noise can make it far too light.", "Coordinates of k are in the reciprocal axes of the conventional cell.", "The remaining notes are on the crystal's structure and ground state.", "In a crystal of molecules, the gap in r²SCAN+rVV10 was typically 35 to 45% narrower than by G₀W₀ in our tests."], "structure": {"cell": {"a": 7.258, "b": 10.052, "c": 10.692, "alpha": 88.64, "beta": 78.26, "gamma": 70.77}, "sites": [["C", "2i", 0.0707, 0.2185, 0.1241], ["C", "2i", 0.0662, 0.8662, 0.8431], ["C", "2i", 0.0726, 0.9371, 0.7287], ["C", "2i", 0.1877, 0.878, 0.9246], ["C", "2i", 0.1984, 0.6419, 0.2421], ["C", "2i", 0.203, 0.0121, 0.6941], ["C", "2i", 0.2063, 0.5968, 0.3649], ["C", "2i", 0.2872, 0.3823, 0.7857], ["C", "2i", 0.2835, 0.5444, 0.1389], ["C", "2i", 0.3008, 0.455, 0.3888], ["C", "2i", 0.3169, 0.955, 0.8925], ["C", "2i", 0.3257, 0.0199, 0.7765], ["C", "2i", 0.3762, 0.4036, 0.1607], ["C", "2i", 0.3858, 0.3587, 0.2837], ["C", "2i", 0.3891, 0.2684, 0.6826], ["C", "2i", 0.3936, 0.2889, 0.5567], ["H", "2i", -0.0287, 0.9354, 0.6674], ["H", "2i", 0.0612, 0.266, 0.0318], ["H", "2i", 0.0357, 0.3026, 0.197], ["H", "2i", 0.1261, 0.4248, 0.7904], ["H", "2i", 0.1276, 0.7528, 0.2288], ["H", "2i", 0.181, 0.8285, 1.0158], ["H", "2i", 0.2251, 0.1522, 0.121], ["H", "2i", 0.2105, 0.0629, 0.6036], ["H", "2i", 0.2355, 0.4985, 0.5803], ["H", "2i", 0.3112, 0.3428, 0.8788], ["H", "2i", 0.2785, 0.5785, 0.0424], ["H", "2i", 0.3474, 0.4695, 0.7695], ["H", "2i", 0.41, 0.9624, 0.9571], ["H", "2i", 0.4427, 0.3266, 0.0811], ["H", "2i", 0.4585, 0.2482, 0.2979], ["H", "2i", 0.47, 0.2026, 0.4862], ["O", "2i", 0.3584, 0.9825, 0.3878], ["O", "2i", 0.4049, 0.8892, 0.1653], ["N", "2i", 0.3055, 0.418, 0.5141], ["S", "2i", 0.4892, 0.9006, 0.2748], ["Cl", "2i", 0.1006, 0.7191, 0.4935]], "relaxed_in": "r²SCAN+rVV10", "starting_structure": "a measured one from the Crystallography Open Database"}, "values": {"electron_mass_mₑ": 4.4, "electron_masses_by_direction_mₑ": {"at 15° from [11−1]": 2.0, "at 18° from [1−1−1]": 6.5, "at 20° from the normal to the bc plane": 28}, "electron_density_of_states_mass_mₑ": 6.4, "effective_density_of_conduction_states_at_300_K_per_cm3": 4.1e+20, "conduction_bottom_at": "near k = (0.24, 0.49, −0.4)", "distance_to_the_next_conduction_band_eV": 0.08, "hole_mass_mₑ": 26, "hole_masses_by_direction_mₑ": {"at 4° from c": 11, "at 9° from b": "over 50", "at 9° from the normal to the bc plane": "over 50"}, "hole_density_of_states_mass_mₑ": 14, "effective_density_of_valence_states_at_300_K_per_cm3": 1.2e+21, "valence_top_at": "near k = (0.35, −0.11, 0.07)", "distance_to_the_next_valence_band_eV": 0.01}, "ground_state": {"method": "r²SCAN+rVV10", "program": "dft", "energy_above_hull_meV_per_atom": 225, "magnetic_order": "none"}, "notes_on_the_results": {"notes": ["Holes, whose edge lies at a point near k = (0.35, −0.11, 0.07): 10.7 mₑ at 4° from c, 62 at 9° from b and 230 at 9° from the normal to the bc plane, with a harmonic mean of 26.2. Their density-of-states mass, with all bands and valleys, is 13.5 mₑ. At the edge's own wavevector, the next band lies 0.10 eV lower. Among the states within 0.1 eV of the edge, that vertical distance falls to about 0.01 eV.", "The remaining notes are on the crystal's structure and ground state.", "Its volume ends 10% smaller than in the measured structure from which it began. The calculation leaves out thermal and zero-point expansion."], "on_the_method": {"known_error": "We have no test on crystals of molecules or on bands as narrow as its electrons' and holes', whose masses depend strongly on the functional, and whose real carriers often hop as small polarons."}}, "run_times": {"this_property": ["r²SCAN+rVV10 single point with band energies, 6 runs (74 atoms, 18 k-points): from 16 s (bands at 2 k-points) to 2.2 min (bands at 320 k-points) on 16 vCPUs (Intel Xeon), summing to 8.1 min.", "BoltzTraP2, band interpolation and Boltzmann transport (74 atoms, 5 bands, 554 irreducible k-points): 5 s on 4 vCPUs (AMD EPYC).", "Together these used 2.2 vCPU-hours."]}}